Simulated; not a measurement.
{"formula": "Sr3CrO5", "space_group": "I4/mcm", "property": "relaxed structure and formation energy", "method": {"name": "r²SCAN+U (U = 1 eV on Cr)", "program": "dft", "known_error": "On oxides and halides with a U in our tests, it missed measured formation enthalpies by 0.03 eV per atom and volumes by 1% on average. Its competing phases and elements may have used any of our builds. Put on one zero, their energies agreed within 0.13 meV per atom in nine of ten, but about one magnetic run in fifty ended in another state."}, "notes": ["The hull is built from a list of measured and predicted phases of these elements, in the same method. Most of those were relaxed by a learned potential and then loosely by DFT, which in a few left the potential's cell as it was.", "The energies of the metals with a U, and of O₂, F₂ and Cl₂, each have a shift that is fitted to measured formation enthalpies.", "A label such as Sr1 counts that element's sites, in the structure's order.", "The formation energy is relative to fcc Sr (ferromagnetic in r²SCAN, unlike the real metal; the moments lower that metal by about 8 meV per Sr atom), Cr's fitted energy and O₂'s fitted energy.", "Our list of phases has no other structure of this formula, so none was compared.", "In our tests on oxides, the gap in r²SCAN with a U missed measured ones by 0.5 eV on average, and was about as often too wide as too narrow.", "r²SCAN+U can choose the wrong magnetic order, or give one to a crystal that really has none."], "caution": "Some of these results are doubtful; see the notes after them.", "values": {"formation_energy_eV_per_atom": -2.826, "energy_above_hull_meV_per_atom": 30, "band_gap_eV": 1.95, "gap_is_direct": false, "least_direct_gap_eV": 1.98, "density_g_per_cm3": 4.93, "volume_Å3_per_atom": 14.77, "magnetic_order": "antiferromagnetic", "kind_of_order_is_decided_in_this_method": false, "net_moment_μB_per_formula_unit": 0.0, "dimensions_of_bonding": 3, "is_polar": false, "nearest_neighbours_Å": {"Cr–O": 1.76, "Sr–O": 2.45}, "neighbours": {"Sr1": "10 O (2 at 2.82 and 8 at 2.86 Å)", "Sr2": "8 O (2 at 2.45, 2 at 2.52 and 4 at 2.80 Å)", "Cr": "4 O at 1.76 Å [CrO₄ tetrahedron, angles 103 to 113°]", "O1": "6 Sr (4 at 2.52 and 2 at 2.82 Å)", "O2": "1 Cr at 1.76 Å and 5 Sr (1 at 2.45, 2 at 2.80 and 2 at 2.86 Å)"}, "shortest_distances_of_other_pairs_Å": {"Sr–Cr": 3.31, "Sr–Sr": 3.47}, "lowest_mixture_of_other_formulas": [{"formula": "Sr2CrO4", "space_group": "Pna2_1", "share_of_atoms": 0.778, "formation_energy_eV_per_atom": -2.801, "structure_is_from": "the Materials Project"}, {"formula": "SrO", "space_group": "Fm-3m", "share_of_atoms": 0.222, "formation_energy_eV_per_atom": -3.05, "structure_is_from": "the Materials Project"}], "energy_above_that_mixture_meV_per_atom": 30}, "structure": {"cell": {"a": 6.862, "c": 11.295}, "sites": [["Sr", "4a", 0, 0, 0.25], ["Sr", "8h", 0.1786, 0.6786, 0], ["Cr", "4b", 0, 0.5, 0.25], ["O", "4c", 0, 0, 0], ["O", "16l", 0.1416, 0.6416, 0.3474]], "relaxed_in": "r²SCAN+U (U = 1 eV on Cr)", "before_relaxation": {"source": "a guess, made by putting other elements into another crystal's structure, and relaxing or resizing it with learned potentials", "space_group": "I4/mcm", "cell": {"a": 6.86, "c": 11.289}, "sites": [["Sr", "4a", 0, 0, 0.25], ["Sr", "8h", 0.1784, 0.6784, 0], ["Cr", "4b", 0, 0.5, 0.25], ["O", "4c", 0, 0, 0], ["O", "16l", 0.1421, 0.6421, 0.3473]]}}, "notes_on_the_results": {"notes": ["A learned potential took the relaxation's first steps, and DFT finished it. Its relaxation looked for no distortion of lower symmetry, except any that an order of spins or orbitals brings. A separate calculation of its harmonic phonons, in the same method, gave an imaginary mode. That may mean that the crystal would distort at 0 K, but in a metal or a magnet it can also be only an error of that calculation. These values are for the structure as given.", "The lowest orders that were compared lie within 1 meV per magnetic atom of each other, so in this method the crystal would order only below about 10 K, if at all, unless other pairs of spins couple more strongly.", "Through its 10 O, Sr1 shares faces with 8 Sr, edges with 4 Sr and 4 Cr, and corners with 10 Sr. Through its 8 O, Sr2 shares faces with 9 Sr, edges with 2 Cr, and corners with 6 Sr and 2 Cr. Through its 4 O, Cr shares edges with 8 Sr, and corners with 4 Sr.", "The relaxed crystal is itself among the listed phases, one built by analogy with a form of Ba₃CrO₅.", "The magnetic order is undecided, since the lowest states are too close to rank with confidence.", "The gap depends on the order: in r²SCAN+U and on the same k-points, another state, with a net moment of 2.0 μB per formula unit, has a gap that is 0.34 eV narrower.", "Occupations of the d shells' natural orbitals, out of 1 for each spin, with U = 1 eV on Cr: Cr, majority 0.98, 0.97, 0.37 × 2, 0.35 and minority 0.32 × 2, 0.29, 0.21 × 2.", "The electrons with a U may settle in several states, and this is the lowest that a search found in this cell.", "The band gap is indirect, from the zone-boundary point k = (0.5, 0.5, 0.5) to the zone-boundary point k = (0, 0, 1). The least direct gap lies at the zone-boundary point k = (0, 0, 1). Here k is in the reciprocal axes of the conventional cell."]}, "run_times": {"relaxation_and_ground_state": ["The learned potential PET-OMat, first guess at the structure, which DFT may not use (18 atoms): 9 s on 4 vCPUs (AMD EPYC).", "r²SCAN+U single point, 15 runs: from 9 s (18 atoms, 3×3×3 k-mesh, light settings) to 64 s (18 atoms, 144 k-points, spin-polarised) on 4 vCPUs, summing to 6.3 min.", "r²SCAN+U single point (36 atoms, 16 k-points, spin-polarised, light settings): 14 s on 16 vCPUs (Intel Xeon).", "r²SCAN+U search for the lowest filling of the orbitals, 2 runs (18 atoms, 16 k-points, spin-polarised, light settings): 19 to 55 s each on 4 vCPUs (Intel Xeon).", "r²SCAN+U relaxation (18 atoms, 32 k-points, spin-polarised, 5 steps): 13 s on 16 vCPUs (Intel Xeon).", "r²SCAN+U single point with band energies, 2 runs (18 atoms, 144 k-points, spin-polarised): 17 s (bands at 42 k-points) and 19 s (bands at 23 k-points) on 16 vCPUs (AMD EPYC).", "Together these used 47 vCPU-minutes."]}}